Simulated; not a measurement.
{"formula": "La2Ir4CuGe3", "space_group": "P-4m2", "property": "optical response and colour of a metal", "method": {"name": "r²SCAN", "program": "dft", "known_error": "In our tests on 21 metals, its reflectance near 633 nm missed the measured one by 4 percentage points in the median, but by 19 to 28 in copper, TiN and AuAl₂, and in an earlier test by 38 in VN."}, "notes": ["The spectrum is that of independent particles, without local fields or spin–orbit coupling. The free electrons' damping isn't calculated, but taken as 0.1 eV. The transitions between bands are smeared by 0.1 eV, and their lifetimes, which would smooth peaks and dips, are left out.", "A reflectance is a flat surface's at normal incidence, and the colour is that of its mirror reflection in daylight. They and ε are means over polarisations. The film is free-standing and has that mean ε, and the sunlight is AM1.5G. The sphere is far smaller than the wavelength, and a value for a range is a mean over photon energy.", "r²SCAN misplaces the f levels of La, so the transitions from or to them are unreliable.", "The lowest plasmon is taken as the first energy at which ε₁ rises through zero with an ε₂ under 2, or under 5 if that zero is sharp. The strongest peak of energy loss can lie far higher. Over 8 eV ε₁ often grazes zero, so the plasmon can be many eV wide, and another zero could have counted. Its energy hasn't been tested against measurement."], "structure": {"cell": {"a": 4.222, "c": 10.338}, "sites": [["La", "2g", 0, 0.5, 0.2571], ["Ir", "1a", 0, 0, 0], ["Ir", "1b", 0.5, 0.5, 0], ["Ir", "2g", 0, 0.5, 0.6328], ["Cu", "1c", 0.5, 0.5, 0.5], ["Ge", "1d", 0, 0, 0.5], ["Ge", "2g", 0, 0.5, 0.8719]], "relaxed_in": "r²SCAN", "starting_structure": "a calculated one from the Alexandria database"}, "values": {"unscreened_plasma_energy_of_free_electrons_eV": 3.24, "least_unscreened_plasma_energy_over_polarisations_eV": 2.03, "polarisation_of_plasmon_and_onset": "across c", "lowest_plasmon_eV": 15.15, "interband_onset_eV": null, "reflectance_percent": {"450 nm": 48, "550 nm": 52, "633 nm": 55, "650 nm": 55}, "permittivity_at_633_nm": {"ε1": 0.29, "ε2": 21}, "interband_ε2": {"0.5 eV": 43, "0.75 eV": 33, "1 eV": 29, "1.25 eV": 24, "1.5 eV": 28, "2 eV": 20, "3 eV": 12, "5 eV": 8.2}, "colour_CIELAB": {"L*": 77, "a*": 0, "b*": 4, "C*": 4}, "sunlight_absorbed_by_an_opaque_piece_percent": 46, "daylight_through_a_10_nm_film_percent": 24, "width_of_hyperbolic_range_eV": 0.0, "absorption_of_a_small_sphere_in_water_um2_per_um3": {"400 to 700 nm": 15, "700 to 1350 nm": 4.4}, "mean_interband_ε2_from_800_to_2500_nm": 30}, "ground_state": {"method": "r²SCAN", "program": "dft", "energy_above_hull_meV_per_atom": 19, "magnetic_order": "none"}, "notes_on_the_results": {"notes": ["The free electrons' plasma energy is 3.24 eV (3.7 across c and 2.0 along c). The plasmon is given for light polarised across c, where the crystal conducts best. That polarisation's ε₁ first rises through zero at 0.86 eV, but with an ε₂ of 20 that is too damped to count as a plasmon. The lowest zero that is sharp, or has little loss, is the plasmon at 15.15 eV.", "Up to 8 eV, the mean ε₂ of the transitions between bands has a local peak of 30 at 1.6 eV. For light polarised across c, the ε₂ of the transitions between bands is already over 1 at 0.3 eV, the lowest energy that is looked at, so no onset is given. A clear window, in which it stays under 1 just above the plasmon, is looked for only where the plasmon lies under 5 eV.", "At 633 nm, by axis, ε is 1.2 + 22i across c and −1.5 + 20i along c.", "The absorption of a small sphere of it in water has no strong, clear peak between 0.5 and 5 eV, but rises to 50 μm² per μm³ by 5 eV. The sphere's plasmon needs ε₁ near −3.5 and a small ε₂.", "From 2.23 eV to 2.84 eV, ε₁ is negative for one polarisation and positive for another, and that is the widest of several such stretches. But to count as hyperbolic it has to be larger in size than ε₂ in both, and no such range is 0.05 eV wide. Within that stretch it comes nearest at 2.44 eV, where ε is −1.5 + 17i across c and 2.6 + 15i along c."]}, "run_times": {"this_property": ["r²SCAN single point with independent-particle optics (10 atoms, 300 k-points, 75-point k-mesh for the optics, 177 bands, k·p interpolation between the k-points): 91 s on 4 vCPUs (AMD EPYC)."]}}